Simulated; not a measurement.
{"formula": "Bi2Te3", "space_group": "R-3m", "property": "barrier to an ion's migration", "of": {"ion": "Te", "charge": -2, "mechanism": "vacancy", "path": "the easiest"}, "method": {"name": "r²SCAN+rVV10 in a supercell, on paths from nudged elastic bands in the learned potential PET-MAD", "program": "The DFT code, with UPET 0.3.1 and ASE 3.30 for the paths", "known_error": "For doubly charged ions in crystals without moments we have compared only four barriers with measurements, which plain r²SCAN missed by 0.1 to 0.3 eV, three of them too low."}, "notes": ["The barrier is the least energy, above the lowest form of one isolated vacancy, at which the hops that were found join into an endless path. The energy to make the vacancy, its binding to other defects, and zero-point motion are left out.", "The potential's own values and the size corrections come from structures that the learned potential PET-MAD relaxed and DFT didn't. The potential was trained on r²SCAN, and has no notion of charge.", "Each energy has its own size correction, for the strain between the defect and its periodic copies, which the potential finds in a cell of 320 atoms.", "The limiting hop is that of DFT's path, and needn't be the one that sets the potential's own barrier.", "An element's sites are numbered in the order in which the structure lists them.", "The search follows a limited number of forms and hops, and can miss a lower path.", "Fixed settings of the search for hops, unless a run says otherwise: BFGS relaxes the defect's forms to 0.015 eV/Å or for 150 steps, whichever comes first. A band starts with 5 to 9 images between its ends, and has springs of 1 eV/Å² and the improved tangent. FIRE moves it to 0.3 eV/Å or for 25 steps, and then, with its top image climbing and looser limits for the others, to 0.04 eV/Å or for 80 steps. A band that passes a resting place is split there. A top image that hasn't settled is then moved on its own, by BFGS. A hop is given up if its ends relax to other places, if over 0.12 eV/Å is left on its top image, or if an atom jumps over 2.2 Å between images. In a larger cell BFGS relaxes each form and saddle to 0.01 eV/Å or for 110 steps, with a saddle kept from moving along its band. Any band still running 120 minutes into the search is stopped, and so is any relaxation at 180 minutes.", "Fixed settings of DFT's correction of a hop: it takes up to 10 quasi-Newton steps, which start from the potential's force constants and move no atom over 0.2 Å. They end once the next is predicted to change the energy by under 0.02 eV, or 0.06 after the last that is allowed, and that change is added. A saddle whose first forces reach 0.15 eV/Å (rms) is also tested by a step off it, if any step is left.", "The values leave out spin–orbit coupling.", "The remaining notes are on the crystal's structure and ground state.", "The ground state's two gaps alone don't show whether spin–orbit coupling has inverted the bands.", "Without spin–orbit coupling, the gap in r²SCAN+rVV10 of a compound of Pb, Bi or Po can be far wider than the real one, as it is in PbTe and Bi₂Te₃.", "With spin–orbit coupling a gap in r²SCAN+rVV10 is usually too narrow, unless the bands are inverted, so it needn't be nearer the real one than the gap without."], "caution": "Some of these results are doubtful; see the notes after them.", "structure": {"cell": {"a": 4.393, "c": 31.47}, "sites": [["Bi", "6c", 0, 0, 0.3982], ["Te", "3a", 0, 0, 0], ["Te", "6c", 0, 0, 0.2141]], "relaxed_in": "r²SCAN+rVV10", "starting_structure": "a measured one from the Crystallography Open Database"}, "values": {"barrier_eV": 1.14, "path_crosses_the_crystal": "in the ab plane", "hops_calculated_in_DFT": [{"between": "Te2 and Te2", "length_Å": 4.39, "direction": "along a", "saddle_above_the_lowest_form_eV": 1.14}, {"between": "Te2 and Te2", "length_Å": 3.92, "saddle_above_the_lowest_form_eV": 1.17}], "energy_above_the_lowest_form_eV": {"Te2": 0.0, "Te1": 0.25}, "neighbours_of_the_moving_ion": {"at_the_limiting_saddle": "3 Bi at 2.91 to 3.31 Å and 3 Te at 3.41 to 3.90 Å", "nearest_other_atom_there": "Te at 4.22 Å", "nearest_Bi_there_had_they_not_moved": "2.35 to 3.44 Å", "nearest_Bi_when_it_is_on_its_lattice_site": "3 at 3.06 Å"}, "size_correction_in_the_barrier_eV": -0.01, "by_the_learned_potential_alone": {"barrier_eV": 1.1, "energies_along_the_limiting_hop_without_size_correction_eV": [0.0, 0.22, 0.65, 1.01, 1.21, 1.27, 1.21, 1.01, 0.65, 0.2, 0.0], "limiting_hop_bows_by_Å": 0.5}}, "ground_state": {"method": "r²SCAN+rVV10", "program": "dft", "energy_above_hull_meV_per_atom": 0, "magnetic_order": "none"}, "notes_on_the_results": {"notes": ["The supercell has 80 atoms and repeats every 14.6 Å, with the crystal's lattice held. The vacancy is made by removing Te²⁻, against a uniform background charge, so no polaron goes with it.", "As the potential relaxes it, without DFT, the vacancy is lowest at Te2. It is 0.13 eV higher at Te1.", "On the potential's vacancy and saddle, r²SCAN+rVV10 found forces of 0.15 eV/Å (rms). Relaxing them in r²SCAN+rVV10 moved atoms by up to 0.13 Å. That took 2 steps for the vacancy and 1 step for the saddle.", "Joining hops into one network in all three directions takes 1.35 eV, by a calculation that rests partly on structures which only the potential relaxed.", "To the potential this lattice is squeezed, with a mean pressure of 0.8 GPa, which can shift its own values.", "In the supercell the potential has 1.09 eV for the saddle that limits its own easiest path, and on the same structures, with no atom moved, a second potential, PET-OMat, has 1.13 eV.", "The remaining notes are on the crystal's structure and ground state.", "Learned potentials relaxed some other structures of this formula and put them higher, and DFT didn't calculate them, so one may still be lower."]}, "run_times": {"this_property": ["The learned potential PET-MAD, relaxations and nudged elastic bands for a vacancy's hops (79 atoms, at least 5 paths, minima and saddles relaxed again with 319 atoms): 4.3 min on 16 vCPUs (AMD EPYC).", "The learned potential PET-MAD, finite-difference Hessian to precondition DFT's steps, 4 runs (79 atoms): 92 s to 2.2 min each on 4 vCPUs (AMD EPYC), summing to 7.8 min.", "r²SCAN+rVV10 single point, 10 runs (79 atoms, 4 k-points, charged cell): 58 s to 2.6 min each on 16 vCPUs, summing to 16 min.", "Together these used 6.0 vCPU-hours."]}}